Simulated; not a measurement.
{"film": "amorphous In–Ga–Zn oxide (In:Ga:Zn = 2:1:1)", "defect": "one added Cl", "series": "Added Cl atoms in amorphous In–Ga–Zn oxide (In:Ga:Zn = 2:1:1), from site to site", "method": "Plane-wave PAW DFT in our DFT code, at the one k-point (¼, ¼, ¼) and at the film's own fixed lattice. r²SCAN found the structures, with the middle of a smooth cutoff at 330 eV in the searches and then at 540 eV. HSE06, DD-PBE0 and HISS are single points at those structures, at 510 eV. DD-PBE0 has 1/ε∞ = 0.267 of exact exchange, by the film's calculated ε∞, and HISS is a double range-separated hybrid. An even number of electrons was relaxed without spin, and then tested for a lower magnetic state in r²SCAN, but not in the hybrids. \"HSE06, relaxed\" is no single point, but has each structure converged again in HSE06. At each charge DFT relaxed starting structures about the site. Where a first round of those gave a form of the wanted sort, with an even number of electrons, a learned potential proposed more. The lowest form of that sort was taken, which needn't be the lowest in the cell. Where hops were searched, it then settled, step by step, into any lower minimum that it reaches with its charge kept, either over less than 0.2 eV or, if that minimum is no hop away, by a way no higher than its lowest hop. The film wasn't annealed about it. Only the ion Cl⁻ was searched, between the film's atoms or in the place of an O that it pushes out. The first starts lay within about 3.5 Å of the chosen O, and were followed wherever they relaxed to. A formation energy has the Fermi level at the same method's conduction edge, counts Cl from ½Cl₂ at rest, and has Kumagai and Oba's correction for a charge's images. The edges are from a 2×2×2 mesh through Γ. Electrons that spread over more than a quarter of the atoms are the band's, and give no value. Atoms' charges and spins, lengths and harmonic wavenumbers are r²SCAN's, the last with all but the defect's own atoms held. A free energy adds the ideal gases, those atoms' modes and an O₂'s spin states, less the chosen O's three modes for each O of the film that those atoms include or replace, and no other change in the film's vibrations or edges. To see whether the glass itself had relaxed, each of r²SCAN's forms was undone and relaxed, which can miss a gain. A form one hop away wasn't, and may include one. It's the end of a hop that was recorded, and others may end lower. In, Ga and Zn count as bonded to O, F or N within 2.65, 2.35 and 2.5 Å, and to Cl within 0.35 more. Two anions are bonded within 2.1 Å, or 2.3 with Cl. A metal's count of O leaves out an added O₂. Its bond to O is broken or made if it passes that length by 0.15 Å on both sides. Coordinates are in Å from the middle of the defect's anions, or from the O that has most of a lone hole, as are a form's distances to the chosen site and to other forms. The film's change leaves out any atom that is added or taken out, with its bonds.", "film's_making": "The film is modelled by 8 cubic, periodic and stoichiometric cells of 171 atoms, with no surface and no hydrogen of their own. A learned potential cooled each from a melt, at 10 K/ps from 1,900 to 700 K, at no pressure. r²SCAN relaxed the cells to zero pressure, though a cube keeps a shear stress of about 1 GPa, and aged them: it put a vacancy (neutral, and +2) or a proton at each O, or a hydride beside each metal atom, relaxed, undid that and relaxed again, and kept any form that was over 0.04 eV lower with no O–O or metal–metal bond. A wider search can still find lower ones. A sputtered or ALD film isn't made so, and its structure may differ.", "known_errors": "At 30 sites of ten such defects in three compositions, r²SCAN's search was repeated with up to twice the starts and other random shakes. Of their 55 forms, 51 kept their energy within 0.05 eV. The other four differed by 0.3 to 0.5 eV (20 to 35% of r²SCAN's mean gap), two each way, so a search can miss a lower form. In cells four times as large, relaxed again in r²SCAN at the lower cutoff and with no new search, 55 formation energies moved by 0.13 eV, and 39 levels by 0.12 (root mean squares; both about 9% of that gap). Those of charged added O, of two holes and of two trapped electrons moved by up to 0.5. At the same structures, 16 r²SCAN levels differed in VASP by 0.04 eV, and 47 formation energies by 0.08 (root mean squares; 3 and 6% of that gap).", "lab_check": "No energy or level of this defect in an amorphous film was compared with a measurement, so those and their trends with composition are unchecked. In crystals, the enthalpies of making ZnCl₂, GaCl₃ and InCl₃ from their metals' oxides and Cl₂, with O₂ given off, were compared with measured ones, at 298 K and with r²SCAN's harmonic modes. HSE06's were 0.06 eV off for each Cl (a root mean square; 25% of these small enthalpies), within our bar of 0.2 eV, r²SCAN's 28%, DD-PBE0's 24% and HISS's 9%. HSE06's changes between metals were off by 12% of the measured changes, within our bar of 50%. None has dispersion, which would lower these open crystals, so errors may cancel there. HSE06's gap of amorphous InGaZnO₄ is 21% under measured ones, and DD-PBE0's and HISS's are 8 to 9% over.", "cell": {"atoms": "In36 Ga18 Zn18 O99", "side_Å": 13.0, "film's_density_g/cm³": 6.1}, "site": "cell 6, site 131, an O that was chosen at random, apart from its cell's others", "cell's_gap_eV": {"r²SCAN": 1.04, "HSE06": 2.12, "DD-PBE0": 2.97, "HISS": 3.05, "HSE06, relaxed": 2.19}, "calculated_static_permittivity_in_the_correction": 13.8, "charges": [{"charge": "−1", "starting_structures": "45", "it_is": "a chloride ion", "its_anions": [{"atom": "Cl", "its_metals_(and_how_many_O_each_has)": "In at 2.62 Å (6 O), In at 2.65 Å (5 O), In at 2.77 Å (5 O), In at 2.96 Å (5 O), In at 2.97 Å (6 O)", "Bader_charge_e": -0.7}], "from_the_chosen_site_Å": 2.75, "film's_change": {"furthest_move": "O by 0.78 Å", "move_over_0.5_Å": "2 O", "bonds_made": "1 Ga–O"}, "atoms_within_3.5_Å_xyz": "Cl 0.00 0.00 0.00; In 2.27 -1.22 0.45; In -0.77 2.39 0.85; In -0.86 -2.22 1.42; O 0.46 -2.75 -0.15; O -1.88 1.91 -0.94; O 0.86 2.75 -0.53; O -0.76 -0.62 2.76; In 0.43 -1.97 -2.16; O 2.18 -0.99 -1.74; In -2.77 -0.12 -1.06; O -2.75 -1.04 1.02; O -1.63 -1.66 -2.20; O 0.75 2.09 2.34; In 2.26 1.06 -2.12; O 3.17 0.87 -0.14; O 0.34 1.28 -3.08; O 2.40 -0.51 2.41; Ga -0.70 2.58 -2.20; Ga -2.41 0.13 2.49", "its_own_atoms'_wavenumbers_cm⁻¹": [294, 205, 182], "formation_energy_eV": {"r²SCAN": -0.27, "HSE06": -0.11, "DD-PBE0": -0.53, "HISS": -0.66, "HSE06, relaxed": -0.15}, "of_which_the_images'_correction_in_r²SCAN_eV": 0.08, "to_add_for_a_free_energy_eV": {"against": "1 bar of Cl₂", "100 °C": 0.36}}], "note_on_the_runs": "A run of rough relaxations has up to four, with the time of all and the steps of the longest.", "run_times": ["rough r²SCAN relaxations of a search, in our DFT code, 13 runs (171 to 172 atoms): 97 to 1,985 s each on 4 vCPUs (AMD EPYC, Intel Xeon).", "relaxations with a learned potential, and not DFT (172 atoms): 7 s on one shared H100.", "r²SCAN relaxation and single point, in our DFT code, 2 runs (171 to 172 atoms): 341 to 348 s each on 8 vCPUs (AMD EPYC, Intel Xeon).", "single points in HSE06, DD-PBE0, HISS, with the search for lower states, in our DFT code (172 atoms): 42 s on one H100.", "HSE06 relaxation and single point, in our DFT code (172 atoms): 40 s on one H100.", "r²SCAN force constants by finite differences, in our DFT code, 2 runs (171 to 172 atoms): 218 to 439 s each on 8 vCPUs (AMD EPYC, Intel Xeon).", "the molecule Cl₂ in each method, with its modes, in our DFT code (2 atoms): 168 s on 8 vCPUs (AMD EPYC).", "rough r²SCAN relaxations of a search, in our DFT code (171 atoms): 40 s on 8 vCPUs (AMD EPYC).", "single points in HSE06, DD-PBE0, HISS, with the search for lower states, in our DFT code (171 atoms): 41 s on one H200.", "HSE06 relaxation and single point, in our DFT code (171 atoms): 22 s on one H200.", "single points in r²SCAN, HSE06, DD-PBE0, HISS, with the search for lower states, in our DFT code (171 atoms): 135 s on one H200.", "single points in HSE06, with the search for lower states, in our DFT code (171 atoms): 36 s on one H200."]}